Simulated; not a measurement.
{"formula": "InSe", "space_group": "P-6m2", "property": "spin–orbit splittings at the band edges", "method": {"name": "r²SCAN with spin–orbit coupling", "program": "dft", "known_error": "In our tests on 11 semiconductors with no atom heavier than tellurium, r²SCAN's split-off energies were typically 5% under the measured ones (in Carrier and Wei, arXiv:cond-mat/0403409), while its gaps are usually too narrow, and its spin splittings have had only one test against measurement (Sakano et al., arXiv:1205.3005)."}, "notes": ["The bands, and so the gap, were made self-consistent with spin–orbit coupling, with no atom moved."], "caution": "The crystal's structure or ground state is in some doubt; see the notes after the results.", "values": {"r²SCAN_gap_without_the_coupling_eV": 0.83, "r²SCAN_gap_with_the_coupling_eV": 0.81, "valence_top_at": "Γ", "conduction_bottom_at": "Γ", "valence_spin_splitting_meV": 0, "valence_spin_splitting_coefficient_α_eV_Å": "under 0.05", "conduction_spin_splitting_meV": 0, "conduction_spin_splitting_coefficient_α_eV_Å": "under 0.05"}, "measured": ["Measured: band gap 1.31 eV (4 K, near-band-edge photoluminescence peak)."], "structure": {"cell": {"a": 4.019, "c": 16.835}, "sites": [["In", "2g", 0, 0, 0.0827], ["In", "2h", "1/3", "2/3", 0.4173], ["Se", "2g", 0, 0, 0.342], ["Se", "2i", "2/3", "1/3", 0.158]], "relaxed_in": "r²SCAN+rVV10", "starting_structure": "a calculated one from the Materials Project"}, "ground_state": {"method": "r²SCAN+rVV10", "program": "dft", "energy_above_hull_meV_per_atom": 0, "magnetic_order": "none"}, "notes_on_the_results": {"notes": ["Without the coupling, neither edge is a threefold level that lies clear of the other bands, so no split-off energy is given.", "Spins at the valence edge: the band's two branches lie within 1 meV of each other. Near Γ they have no splitting that is linear in k, or one with a coefficient under 0.05 eV Å.", "Spins at the conduction edge: the band's two branches lie within 1 meV of each other. Near Γ they have no splitting that is linear in k, or one with a coefficient under 0.05 eV Å.", "The remaining notes are on the crystal's structure and ground state.", "At its size, the gap in r²SCAN+rVV10 is typically 20 to 40% too narrow, by our tests, and can be under half the real one."]}, "run_times": {"this_property": ["r²SCAN single point, 2 runs (8 atoms): 6 s (72 k-points) and 16 s (243 k-points) on 4 vCPUs.", "r²SCAN single point with band energies, 2 runs (8 atoms, 128 k-points): 15 s (bands at 3 k-points) and 45 s (bands at 78 k-points) on 4 vCPUs (Intel Xeon).", "r²SCAN+SOC single point with band energies (8 atoms, 98 k-points, with a search for the band edges): 86 s on 16 vCPUs (Intel Xeon).", "Together these used 28 vCPU-minutes."]}}